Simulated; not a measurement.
{"material": "ErAu₂ on 4H-SiC(000-1)", "family": "contacts to silicon carbide", "design": {"semiconductor": "4H-SiC", "face": "(000-1)", "contact": "ErAu2"}, "name": "ErAu₂ on 4H-SiC(000-1)", "semiconductor": "4H-SiC", "semiconductor_face": "(000-1)", "contact": "ErAu2", "contact_structure": "relaxed from COD 1510393", "contact_space_group": "I4/mmm", "spin": "none, so any magnetic order is left out", "terminating_element": null, "segregated_element": null, "method": "Periodic cells of alternating semiconductor and contact, each with two interfaces and its own orientation of the contact, which takes the strain. The learned potential PET-MAD chose each cell's endings and arrangement. Our DFT code then relaxed all but the semiconductor's middle in r²SCAN (PAW, 480 eV). A barrier joins r²SCAN's Fermi level to the bulk's HSE06 band edges through the electrostatic potential in that middle, with spin–orbit coupling in the valence edge. It is the named face's, and the interface energy is the mean of that face's and the opposite one's. The interface energy is against the bulk semiconductor and the strained contact, whose strain energy is the learned potential's, at the chemical potentials given, which are in the middle of any range that is left free, and against the pure element for any added atoms. That with no reservoir has each cell at the potentials that favour it least, of those that the two crystals allow. A relaxation has settled once its forces are under 0.12 eV/Å and the next step promises under 0.03 eV, or once they are under 0.35 eV/Å and two steps have gained under 0.03 eV.", "check_against_measurements": {"summary": "This method failed its comparison with measurements on such contacts. Against 8 published barriers of cleanly laid or reacted contacts on bare 6H-SiC, it was 0.39 eV off (root mean square), and 0.18 eV too high on average. Seven more, on oxygen-covered 3C-SiC, were 0.71 eV too low. Over all 15, the difference between two contacts was 0.51 eV off, which is worse than the 0.41 eV of predicting none, and had the right sign in only 12 of 23 pairs that differ by 0.2 eV or more. Most compounds, and interface energies, are unchecked. The calculated gaps are 0.11 to 0.14 eV under the measured ones in Hara's thesis (Kyoto University). So these values are this method's, and aren't known to be a real contact's.", "properties": {}}, "known_limit": "Where our DFT code holds a lanthanide's 4f shell in the core, it uses pslibrary's PAW files with an added f projector. That projector was set by agreement with VASP, so a repeat in VASP isn't wholly independent.", "notes": ["on this polar face the barrier is rough, as the potential's slope in the semiconductor's middle is followed in a straight line to the face", "the 4f electrons of Er are held in the core, as for a trivalent atom", "every interface is clean and at 0 K; the search lets the outer 3 to 4 Å of each crystal mix, which for a reactive metal can take up most or all of the contact, as that may be only 11 Å thick", "the search is short and can miss the lowest arrangement, and the barriers have no image lowering or band bending", "the k-mesh is shifted to leave out the zone's centre, so states at a band's very edge aren't sampled; a negative barrier means that the Fermi level lies in the band, and its size is rough", "VASP supplied the band edges' small steps from the k-mesh to the true extrema, and the spin–orbit shift", "the learned potential was given Y in place of Er", "the search could add or remove outer atoms, so the element that meets the contact needn't be the one that usually ends this face"], "electron_barrier_eV": 2.4, "hole_barrier_eV": 0.73, "hse06_band_gap_eV": 3.14, "interface_energy_J_per_m2": 1.85, "interface_energy_with_no_reservoir_J_per_m2": 2.24, "values_are": "means over the cells", "cells_without_a_result": 0, "barrier_standard_error_eV": 0.24, "barrier_standard_error_is": "from these cells' scatter", "chemical_potentials_against_the_elements_eV": {"Si": -0.36, "C": -0.36, "Er": -1.45, "Au": -0.73}, "cells": [{"contact_face": "(001)", "contact_strains_percent": [2.2, -1.6], "area_angstrom2": 41.0, "formula": "C45Au21Er12Si45", "electron_barrier_eV": 2.16, "hole_barrier_eV": 0.97, "interface_energy_J_per_m2": 1.59, "rough_electron_barrier_at_the_opposite_face_eV": 1.59, "k_mesh": [6, 4, 1], "largest_force_eV_per_angstrom": 0.064, "relaxation_settled": true, "thickest_mixed_layer_angstrom": 0.0, "contact_atoms": 33, "contact_atoms_over_3.6_angstrom_from_the_semiconductors": 27, "structure_from_the_learned_potential": {"lattice_angstrom": [[4.614, 2.664, 0.0], [-6.152, 5.327, 0.0], [0.569, -2.524, 40.077]], "species": ["Au", "Au", "Au", "Er", "Er", "Er", "Au", "Au", "Au", "Si", "Si", "Si", "Si", "Si", "C", "C", "C", "C", "C", "Si", "Si", "Si", "Si", "Si", "C", "C", "C", "C", "C", "Si", "Si", "Si", "Si", "Si", "C", "C", "C", "C", "C", "Si", "Si", "Si", "Si", "Si", "C", "C", "C", "C", "C", "Si", "Si", "Si", "Si", "Si", "C", "C", "C", "C", "C", "Si", "Si", "Si", "Si", "Si", "C", "C", "C", "C", "C", "Si", "Si", "Si", "Si", "Si", "C", "C", "C", "C", "C", "Si", "Si", "Si", "Si", "Si", "C", "C", "C", "C", "C", "Si", "Si", "Si", "Si", "Si", "C", "C", "C", "C", "C", "Er", "Er", "Er", "Au", "Au", "Au", "Au", "Au", "Au", "Er", "Er", "Er", "Au", "Au", "Au", "Au", "Au", "Au", "Er", "Er", "Er", "Au", "Au", "Au"], "cartesian_positions_angstrom": [[-1.05, 4.61, -15.54], [-4.647, 5.496, -15.538], [2.533, 3.72, -15.537], [0.206, 2.372, -13.981], [-2.35, 6.821, -13.973], [-3.32, 3.303, -13.954], [-0.928, 4.682, -12.621], [-4.686, 5.456, -12.569], [2.429, 3.684, -12.569], [-1.542, 2.65, -10.457], [-3.105, 5.33, -10.453], [-6.114, 5.349, -10.404], [-0.044, 5.304, -10.401], [1.575, 2.692, -10.381], [-3.092, 3.542, -9.825], [-1.558, 6.226, -9.781], [0.001, 3.536, -9.766], [1.552, 0.917, -9.731], [3.11, 3.561, -9.73], [-3.078, 3.55, -7.907], [-1.547, 6.221, -7.882], [-0.0, 3.545, -7.874], [-4.608, 6.225, -7.853], [3.088, 3.557, -7.852], [-1.544, 4.439, -7.273], [-4.613, 4.437, -7.268], [1.537, 4.444, -7.264], [-3.071, 7.109, -7.239], [0.006, 1.78, -7.234], [0.002, 1.78, -5.344], [-4.613, 4.438, -5.36], [-3.074, 7.106, -5.346], [1.536, 4.445, -5.358], [-1.541, 4.441, -5.362], [1.539, 0.886, -4.722], [-3.076, 3.554, -4.726], [-1.536, 6.215, -4.725], [3.074, 3.555, -4.721], [-0.001, 3.557, -4.725], [1.538, 0.888, -2.832], [-3.076, 3.552, -2.832], [-1.538, 6.215, -2.832], [3.076, 3.552, -2.832], [0.0, 3.552, -2.832], [-3.076, 5.327, -2.209], [-1.538, 2.664, -2.209], [0.0, 5.327, -2.209], [0.0, 0.0, -2.209], [1.538, 2.664, -2.209], [-3.076, 5.327, -0.315], [-1.538, 2.664, -0.315], [0.0, 5.327, -0.315], [0.0, 0.0, -0.315], [1.538, 2.664, -0.315], [1.538, 0.888, 0.315], [-3.076, 3.552, 0.315], [-1.538, 6.215, 0.315], [3.076, 3.552, 0.315], [0.0, 3.552, 0.315], [1.538, 0.888, 2.203], [-3.076, 3.552, 2.203], [-1.538, 6.215, 2.203], [3.076, 3.552, 2.203], [0.0, 3.552, 2.203], [0.0, 1.776, 2.826], [-4.614, 4.44, 2.826], [-3.076, 7.103, 2.826], [1.538, 4.44, 2.826], [-1.538, 4.44, 2.826], [-0.001, 1.77, 4.725], [-4.614, 4.442, 4.725], [-3.08, 7.104, 4.724], [1.54, 4.437, 4.725], [-1.536, 4.44, 4.723], [1.536, 0.889, 5.362], [-3.074, 3.552, 5.35], [-1.542, 6.218, 5.347], [3.076, 3.548, 5.362], [0.002, 3.545, 5.347], [0.004, 3.535, 7.236], [-1.549, 6.224, 7.237], [-3.074, 3.551, 7.239], [1.534, 0.893, 7.264], [3.08, 3.542, 7.263], [-0.012, 5.318, 7.805], [-1.536, 2.656, 7.861], [-3.079, 5.33, 7.862], [1.54, 2.668, 7.89], [-6.145, 5.323, 7.89], [-0.044, 5.299, 9.673], [-1.574, 2.674, 9.766], [-3.082, 5.286, 9.769], [1.553, 2.706, 9.825], [-6.105, 5.316, 9.825], [-3.126, 3.519, 10.338], [-0.022, 3.578, 10.419], [-1.523, 6.18, 10.421], [1.554, 0.924, 10.453], [3.117, 3.542, 10.453], [-0.348, 2.043, 12.288], [-3.02, 6.68, 12.286], [0.378, 5.556, 12.375], [-1.902, 4.237, 13.88], [1.859, 3.481, 13.916], [-5.288, 5.212, 13.918], [-3.025, 6.542, 15.424], [-0.467, 2.108, 15.425], [0.485, 5.614, 15.471], [1.829, 3.418, 16.97], [-5.356, 5.208, 16.97], [-1.791, 4.298, 16.957], [-3.042, 6.528, 18.487], [0.523, 5.632, 18.493], [-0.484, 2.099, 18.486], [1.823, 3.42, 20.012], [-5.356, 5.197, 20.01], [-1.777, 4.304, 20.008], [0.534, 5.634, 21.533], [-0.487, 2.088, 21.529], [-3.051, 6.527, 21.532], [1.822, 3.419, 23.068], [-5.354, 5.195, 23.057], [-1.77, 4.306, 23.06]]}, "structure_relaxed_in_r2scan": {"lattice_angstrom": [[4.614, 2.664, 0.0], [-6.152, 5.327, 0.0], [0.57, -2.514, 39.895]], "species": ["Au", "Au", "Au", "Er", "Er", "Er", "Au", "Au", "Au", "Si", "Si", "Si", "Si", "Si", "C", "C", "C", "C", "C", "Si", "Si", "Si", "Si", "Si", "C", "C", "C", "C", "C", "Si", "Si", "Si", "Si", "Si", "C", "C", "C", "C", "C", "Si", "Si", "Si", "Si", "Si", "C", "C", "C", "C", "C", "Si", "Si", "Si", "Si", "Si", "C", "C", "C", "C", "C", "Si", "Si", "Si", "Si", "Si", "C", "C", "C", "C", "C", "Si", "Si", "Si", "Si", "Si", "C", "C", "C", "C", "C", "Si", "Si", "Si", "Si", "Si", "C", "C", "C", "C", "C", "Si", "Si", "Si", "Si", "Si", "C", "C", "C", "C", "C", "Er", "Er", "Er", "Au", "Au", "Au", "Au", "Au", "Au", "Er", "Er", "Er", "Au", "Au", "Au", "Au", "Au", "Au", "Er", "Er", "Er", "Au", "Au", "Au"], "cartesian_positions_angstrom": [[-1.05, 4.603, -15.497], [-4.654, 5.494, -15.485], [2.525, 3.703, -15.486], [0.19, 2.355, -13.965], [-2.357, 6.814, -13.961], [-3.322, 3.295, -13.974], [-0.92, 4.68, -12.635], [-4.678, 5.428, -12.587], [2.39, 3.668, -12.586], [-1.543, 2.649, -10.451], [-3.116, 5.336, -10.448], [-6.1, 5.346, -10.404], [-0.044, 5.302, -10.418], [1.578, 2.701, -10.383], [-3.096, 3.544, -9.834], [-1.56, 6.226, -9.792], [0.003, 3.535, -9.773], [1.552, 0.931, -9.723], [3.121, 3.559, -9.731], [-3.082, 3.55, -7.909], [-1.55, 6.223, -7.887], [0.0, 3.543, -7.877], [-4.608, 6.234, -7.847], [3.094, 3.557, -7.849], [-1.543, 4.44, -7.276], [-4.614, 4.44, -7.268], [1.538, 4.443, -7.265], [-3.069, 7.11, -7.232], [0.005, 1.784, -7.226], [0.002, 1.78, -5.341], [-4.613, 4.438, -5.361], [-3.072, 7.105, -5.344], [1.537, 4.443, -5.359], [-1.541, 4.44, -5.365], [1.54, 0.886, -4.723], [-3.075, 3.554, -4.73], [-1.535, 6.214, -4.727], [3.075, 3.555, -4.721], [-0.001, 3.557, -4.726], [1.538, 0.888, -2.832], [-3.076, 3.552, -2.832], [-1.538, 6.215, -2.832], [3.076, 3.552, -2.832], [0.0, 3.552, -2.832], [-3.076, 5.327, -2.209], [-1.538, 2.664, -2.209], [0.0, 5.327, -2.209], [0.0, 0.0, -2.209], [1.538, 2.664, -2.209], [-3.076, 5.327, -0.315], [-1.538, 2.664, -0.315], [0.0, 5.327, -0.315], [0.0, 0.0, -0.315], [1.538, 2.664, -0.315], [1.538, 0.888, 0.315], [-3.076, 3.552, 0.315], [-1.538, 6.215, 0.315], [3.076, 3.552, 0.315], [0.0, 3.552, 0.315], [1.538, 0.888, 2.203], [-3.076, 3.552, 2.203], [-1.538, 6.215, 2.203], [3.076, 3.552, 2.203], [0.0, 3.552, 2.203], [0.0, 1.776, 2.826], [-4.614, 4.44, 2.826], [-3.076, 7.103, 2.826], [1.538, 4.44, 2.826], [-1.538, 4.44, 2.826], [-0.001, 1.772, 4.728], [-4.614, 4.441, 4.73], [-3.079, 7.103, 4.728], [1.54, 4.437, 4.73], [-1.536, 4.439, 4.727], [1.536, 0.889, 5.366], [-3.073, 3.553, 5.358], [-1.542, 6.217, 5.355], [3.076, 3.548, 5.366], [0.001, 3.546, 5.355], [0.002, 3.536, 7.247], [-1.548, 6.222, 7.248], [-3.074, 3.552, 7.251], [1.537, 0.893, 7.271], [3.082, 3.545, 7.27], [-0.011, 5.319, 7.826], [-1.535, 2.656, 7.879], [-3.078, 5.332, 7.881], [1.541, 2.67, 7.897], [-6.143, 5.324, 7.898], [-0.041, 5.3, 9.692], [-1.578, 2.678, 9.788], [-3.079, 5.281, 9.791], [1.548, 2.702, 9.827], [-6.11, 5.315, 9.827], [-3.128, 3.517, 10.362], [-0.019, 3.579, 10.447], [-1.52, 6.182, 10.451], [1.544, 0.924, 10.473], [3.112, 3.535, 10.474], [-0.344, 2.028, 12.26], [-3.033, 6.704, 12.25], [0.351, 5.542, 12.368], [-1.936, 4.219, 13.836], [1.865, 3.495, 13.896], [-5.272, 5.212, 13.894], [-3.022, 6.55, 15.388], [-0.453, 2.112, 15.389], [0.486, 5.612, 15.442], [1.835, 3.417, 16.924], [-5.355, 5.212, 16.922], [-1.786, 4.304, 16.91], [-3.042, 6.527, 18.39], [0.524, 5.634, 18.398], [-0.48, 2.102, 18.388], [1.826, 3.421, 19.942], [-5.359, 5.195, 19.944], [-1.774, 4.309, 19.937], [0.536, 5.639, 21.415], [-0.483, 2.091, 21.404], [-3.052, 6.526, 21.417], [1.824, 3.424, 22.913], [-5.358, 5.197, 22.915], [-1.77, 4.303, 22.914]]}}, {"contact_face": "(110)", "contact_strains_percent": [3.2, 2.2], "area_angstrom2": 24.6, "formula": "C24Au11Er6Si25", "electron_barrier_eV": 2.64, "hole_barrier_eV": 0.49, "interface_energy_J_per_m2": 2.11, "rough_electron_barrier_at_the_opposite_face_eV": 1.18, "k_mesh": [6, 6, 1], "largest_force_eV_per_angstrom": 0.071, "relaxation_settled": true, "thickest_mixed_layer_angstrom": 0.0, "contact_atoms": 17, "contact_atoms_over_3.6_angstrom_from_the_semiconductors": 11, "structure_from_the_learned_potential": {"lattice_angstrom": [[4.614, 2.664, 0.0], [-4.614, 2.664, 0.0], [0.43, 1.543, 36.131]], "species": ["Au", "Er", "Au", "Er", "Au", "Au", "Si", "Si", "Si", "C", "C", "C", "Si", "Si", "Si", "C", "C", "C", "Si", "Si", "Si", "C", "C", "C", "Si", "Si", "Si", "C", "C", "C", "Si", "Si", "Si", "C", "C", "C", "Si", "Si", "Si", "C", "C", "C", "Si", "Si", "Si", "C", "C", "C", "Si", "Si", "Si", "C", "C", "C", "Si", "Au", "Er", "Er", "Au", "Au", "Er", "Au", "Au", "Er", "Au", "Au"], "cartesian_positions_angstrom": [[-1.166, 2.536, -15.429], [0.37, 5.192, -15.428], [1.899, 2.52, -15.462], [2.658, 3.822, -12.891], [-0.509, 3.874, -12.746], [1.04, 1.225, -12.732], [0.042, 5.306, -10.432], [1.485, 2.618, -10.401], [-1.521, 2.742, -10.402], [3.079, 3.554, -9.892], [0.014, 3.561, -9.717], [-3.076, 3.541, -9.718], [3.075, 3.556, -7.916], [0.003, 3.559, -7.847], [-3.079, 3.55, -7.847], [-0.012, 1.774, -7.261], [3.074, 1.79, -7.263], [1.55, 4.436, -7.253], [-0.006, 1.776, -5.354], [1.544, 4.439, -5.35], [-1.539, 4.45, -5.355], [1.537, 0.891, -4.73], [-1.538, 0.89, -4.72], [-0.002, 3.555, -4.73], [1.538, 0.888, -2.832], [-1.538, 0.888, -2.832], [0.0, 3.552, -2.832], [-1.538, 2.664, -2.209], [0.0, 0.0, -2.209], [1.538, 2.664, -2.209], [-1.538, 2.664, -0.315], [0.0, 0.0, -0.315], [1.538, 2.664, -0.315], [1.538, 0.888, 0.315], [-1.538, 0.888, 0.315], [0.0, 3.552, 0.315], [1.538, 0.888, 2.203], [-1.538, 0.888, 2.203], [0.0, 3.552, 2.203], [0.0, 1.776, 2.826], [1.538, 4.44, 2.826], [-1.538, 4.44, 2.826], [0.001, 1.774, 4.73], [1.537, 4.436, 4.73], [-1.54, 4.44, 4.73], [1.539, 0.881, 5.351], [-1.536, 0.89, 5.352], [-0.006, 3.551, 5.351], [0.022, 3.548, 7.263], [1.528, 0.905, 7.264], [3.064, 3.53, 7.266], [0.0, -0.003, 7.836], [1.537, 2.661, 7.831], [-1.538, 2.662, 7.867], [-1.538, 2.669, 9.759], [-0.001, 5.319, 10.049], [1.532, 2.652, 10.184], [-1.5, 2.721, 12.645], [0.033, 0.047, 12.837], [1.589, 2.738, 13.098], [0.781, 1.35, 15.502], [-2.246, 1.432, 15.492], [-0.748, 4.027, 15.392], [-1.492, 2.742, 18.086], [0.037, 0.061, 18.09], [1.575, 2.726, 18.072]]}, "structure_relaxed_in_r2scan": {"lattice_angstrom": [[4.614, 2.664, 0.0], [-4.614, 2.664, 0.0], [0.482, 1.535, 35.9]], "species": ["Au", "Er", "Au", "Er", "Au", "Au", "Si", "Si", "Si", "C", "C", "C", "Si", "Si", "Si", "C", "C", "C", "Si", "Si", "Si", "C", "C", "C", "Si", "Si", "Si", "C", "C", "C", "Si", "Si", "Si", "C", "C", "C", "Si", "Si", "Si", "C", "C", "C", "Si", "Si", "Si", "C", "C", "C", "Si", "Si", "Si", "C", "C", "C", "Si", "Au", "Er", "Er", "Au", "Au", "Er", "Au", "Au", "Er", "Au", "Au"], "cartesian_positions_angstrom": [[-1.23, 2.534, -15.345], [0.312, 5.197, -15.396], [1.845, 2.546, -15.369], [2.628, 3.849, -12.845], [-0.555, 3.913, -12.757], [0.997, 1.275, -12.776], [0.056, 5.295, -10.456], [1.496, 2.602, -10.424], [-1.5, 2.736, -10.416], [3.095, 3.543, -9.897], [0.033, 3.552, -9.723], [-3.059, 3.528, -9.729], [3.084, 3.548, -7.92], [0.015, 3.55, -7.855], [-3.066, 3.541, -7.858], [0.0, 1.766, -7.263], [3.084, 1.782, -7.263], [1.558, 4.429, -7.254], [-0.001, 1.77, -5.357], [1.551, 4.433, -5.354], [-1.534, 4.444, -5.357], [1.542, 0.886, -4.735], [-1.533, 0.886, -4.723], [0.004, 3.55, -4.736], [1.538, 0.888, -2.832], [-1.538, 0.888, -2.832], [0.0, 3.552, -2.832], [-1.538, 2.664, -2.209], [0.0, 0.0, -2.209], [1.538, 2.664, -2.209], [-1.538, 2.664, -0.315], [0.0, 0.0, -0.315], [1.538, 2.664, -0.315], [1.538, 0.888, 0.315], [-1.538, 0.888, 0.315], [0.0, 3.552, 0.315], [1.538, 0.888, 2.203], [-1.538, 0.888, 2.203], [0.0, 3.552, 2.203], [0.0, 1.776, 2.826], [1.538, 4.44, 2.826], [-1.538, 4.44, 2.826], [-0.002, 1.773, 4.732], [1.536, 4.437, 4.732], [-1.54, 4.438, 4.732], [1.538, 0.881, 5.358], [-1.538, 0.89, 5.36], [-0.006, 3.549, 5.357], [0.022, 3.546, 7.262], [1.524, 0.903, 7.265], [3.063, 3.526, 7.267], [-0.002, -0.007, 7.853], [1.536, 2.658, 7.849], [-1.54, 2.661, 7.879], [-1.537, 2.679, 9.756], [-0.001, 5.298, 10.036], [1.533, 2.65, 10.151], [-1.494, 2.736, 12.622], [0.034, 0.07, 12.818], [1.579, 2.723, 13.04], [0.785, 1.373, 15.437], [-2.227, 1.471, 15.402], [-0.757, 4.033, 15.317], [-1.502, 2.745, 17.969], [0.027, 0.073, 17.988], [1.573, 2.721, 17.978]]}}], "notes_on_the_results": {"notes": ["the search could add or remove atoms at the chemical potentials given, as if from a reservoir, and the interface energy includes what that gained; had the two crystals been their only source, with pure elements left over, the same cells would give 2.24 J/m², or less if those elements reacted in turn"]}, "run_times": ["structure search with the learned potential PET-MAD, 2 runs (66 to 123 atoms): 319 to 581 s each on 16 vCPUs (AMD EPYC).", "r²SCAN relaxation in our DFT code, 2 runs (66 to 123 atoms): 113 to 194 s each on 16 vCPUs (Intel Xeon).", "r²SCAN single point in our DFT code (123 atoms): 556 s on 16 vCPUs (Intel Xeon).", "r²SCAN single point in our DFT code (66 atoms): 41 s on 16 vCPUs (AMD EPYC)."]}